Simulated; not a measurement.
{"material": "amorphous Si₀.₈Sr₀.₂O₁.₈ on GaN", "family": "amorphous insulators on GaN and silicon carbide", "design": {"channel": "GaN", "host": "Si", "guest": "Sr", "share": 0.2, "nitrogen": 0}, "what": "one cell of amorphous Si₀.₈Sr₀.₂O₁.₈", "formula": "Sr8O72Si32", "method": "Quenched from the melt with the learned potential PET-MAD, which also gave the vibrations, and relaxed with its cell in r²SCAN (our DFT code). The gap with vibrations is from one snapshot, so its difference from the gap at rest is noisy. A gap is at Γ. It passes over one filled level for every 20 anions, and up to as many empty ones that are spread over fewer than ten atoms. The optical permittivity is from r²SCAN in VASP.", "check_against_measurements": {"summary": "Barriers for holes were compared with 18 photoemission values from three groups, mostly of simple oxides on GaN. A change of insulator within one group's values was 0.63 eV off, against 1.03 eV for predicting no change, but among the metal oxides alone it was hardly better than predicting no change. Barriers for electrons failed the same check (1.6 eV off, no better than no change), and oxynitrides, the interface's own dipole and the other properties are unchecked.", "properties": {"barrier for holes": {"bar": "missed, with an error in a change of 0.63 eV, where 0.5 was allowed and predicting no change gives 1.03", "least_change_taken_as_resolved": "0.65 eV"}}, "failed": {"barrier for electrons": "an error in a change of 1.63 eV, against a bar of 0.50 and 1.60 for predicting no change"}}, "known_limit": "Against 12 measured cases on GaN and SiC, ten of this method's conduction edges were within about 0.8 eV, as often high as low. MgO's was about 3 eV too low, and that of an oxide of Al and Ti 1.5 eV too high. So a change in the barrier for electrons between insulators was no better than predicting none.", "caveats": ["By our own rule, a cell is partly crystallised if its cations' strongest Bragg peak is over half a perfect crystal's. Glassy ones have 0.15 to 0.4 of it, and some lie between.", "The hybrid's gaps of these glasses can miss those of real films by about 2 eV either way. Silica's is 9.9 eV against a measured 8.9 (Afanas'ev and Stesmans, 2000), and MgO's barriers on GaN are 2.3 eV for holes and 0.1 for electrons, against a measured 1.2 and 2.8 (Supardan and colleagues, 2019)."], "quench_ps": 13.8, "partly_crystallised": false, "density_g_cm3": 2.366, "optical_permittivity_zz": 2.1, "gap_ev": {"r2scan": 4.847, "hse06": 5.784, "dielectric_dependent_pbe0": 8.698, "dielectric_dependent_pbe0_with_vibrations": 8.561}, "cations": {"Si": {"anions_around": 4.031, "median_bond_angstrom": 1.627}, "Sr": {"anions_around": 5.875, "median_bond_angstrom": 2.56}}, "largest_force_left_ev_angstrom": 0.059, "structure_from_learned_potential": {"lattice_angstrom": [[12.322, 0.0, 0.0], [0.0, 12.322, 0.0], [0.0, 0.0, 12.322]], "sites_fractional": [["O", 0.2804, 0.3458, 0.7033], ["O", 0.4835, 0.1076, 0.4111], ["O", 0.7175, 0.1133, 0.172], ["Si", 0.0285, 0.1883, 0.5245], ["O", 0.2701, 0.4492, 0.0848], ["Sr", 0.2208, 0.636, 0.1723], ["Si", 0.245, 0.439, 0.954], ["O", 0.6354, 0.6989, 0.6479], ["Sr", 0.4804, 0.2968, 0.3933], ["O", 0.4524, 0.4185, 0.7963], ["O", 0.4447, 0.6561, 0.9523], ["O", 0.8113, 0.4409, 0.2071], ["O", 0.7278, 0.441, 0.0098], ["O", 0.309, 0.7903, 0.8244], ["O", 0.0406, 0.1652, 0.3979], ["Si", 0.711, 0.5222, 0.2397], ["Si", 0.2074, 0.09, 0.9874], ["Sr", 0.1138, 0.7956, 0.8932], ["O", 0.3798, 0.9879, 0.7583], ["Si", 0.2854, 0.8433, 0.487], ["O", 0.6065, 0.2882, 0.0825], ["Si", 0.76, 0.0447, 0.6697], ["Si", 0.3055, 0.1869, 0.1863], ["Si", 0.7346, 0.7132, 0.0791], ["O", 0.739, 0.6411, 0.1882], ["O", 0.1219, 0.2754, 0.5681], ["O", 0.9455, 0.4403, 0.0415], ["O", 0.4739, 0.8076, 0.6951], ["Si", 0.0686, 0.9987, 0.0841], ["O", 0.8244, 0.2689, 0.0855], ["O", 0.7259, 0.3393, 0.4888], ["O", 0.2133, 0.5746, 0.5396], ["Si", 0.8782, 0.8736, 0.9813], ["O", 0.0503, 0.0735, 0.5879], ["O", 0.8844, 0.0449, 0.7122], ["O", 0.3017, 0.4637, 0.2909], ["Sr", 0.1575, 0.4245, 0.4179], ["O", 0.6012, 0.4772, 0.1788], ["Si", 0.8535, 0.6597, 0.8696], ["O", 0.9001, 0.7839, 0.8853], ["O", 0.808, 0.6436, 0.7494], ["Si", 0.3608, 0.8629, 0.7254], ["O", 0.2716, 0.1418, 0.6476], ["O", 0.3163, 0.3165, 0.5015], ["O", 0.7469, 0.5336, 0.5745], ["Si", 0.0231, 0.5286, 0.9817], ["Si", 0.8358, 0.8656, 0.5273], ["Si", 0.6767, 0.4623, 0.4879], ["Si", 0.2034, 0.6688, 0.45], ["O", 0.4412, 0.8584, 0.9738], ["O", 0.6184, 0.9586, 0.9668], ["O", 0.2336, 0.1006, 0.8609], ["Si", 0.3606, 0.7571, 0.9488], ["O", 0.4109, 0.1994, 0.7927], ["Si", 0.7889, 0.2238, 0.5064], ["Si", 0.5564, 0.7216, 0.7479], ["O", 0.7865, 0.1585, 0.3954], ["O", 0.2977, 0.1488, 0.0617], ["O", 0.4869, 0.9365, 0.2872], ["O", 0.1186, 0.452, 0.9303], ["O", 0.3228, 0.0919, 0.2705], ["O", 0.2584, 0.7463, 0.0231], ["O", 0.1918, 0.9654, 0.0366], ["O", 0.8415, 0.9008, 0.4035], ["Si", 0.4495, 0.537, 0.8821], ["Si", 0.9959, 0.9832, 0.6728], ["O", 0.0706, 0.9341, 0.7628], ["O", 0.6107, 0.7779, 0.8533], ["O", 0.3312, 0.7247, 0.4439], ["O", 0.3164, 0.9522, 0.4243], ["O", 0.9557, 0.5783, 0.8781], ["Sr", 0.9116, 0.1702, 0.2462], ["O", 0.9981, 0.9075, 0.0192], ["Si", 0.7556, 0.6522, 0.6287], ["O", 0.0679, 0.624, 0.0535], ["Sr", 0.0407, 0.9547, 0.3969], ["O", 0.8224, 0.9791, 0.9326], ["O", 0.7014, 0.1531, 0.9542], ["Sr", 0.3942, 0.5124, 0.6078], ["O", 0.7293, 0.1545, 0.6038], ["O", 0.3966, 0.2891, 0.1933], ["O", 0.6988, 0.5196, 0.3685], ["O", 0.7693, 0.6455, 0.97], ["Si", 0.323, 0.1044, 0.7637], ["O", 0.8179, 0.8162, 0.0827], ["O", 0.293, 0.3237, 0.915], ["Si", 0.6056, 0.4184, 0.0583], ["O", 0.5169, 0.469, 0.9787], ["Si", 0.7063, 0.1989, 0.0776], ["O", 0.6158, 0.7656, 0.0653], ["O", 0.9131, 0.2481, 0.5501], ["O", 0.5489, 0.4527, 0.5064], ["O", 0.9541, 0.8911, 0.5836], ["O", 0.2897, 0.8592, 0.617], ["Si", 0.2508, 0.2644, 0.6011], ["Si", 0.5697, 0.8381, 0.9656], ["Si", 0.7054, 0.033, 0.9049], ["Si", 0.3654, 0.3222, 0.8044], ["O", 0.1422, 0.6219, 0.3468], ["Si", 0.4109, 0.0188, 0.3479], ["O", 0.3123, 0.5294, 0.888], ["O", 0.8166, 0.7361, 0.5499], ["O", 0.0809, 0.1206, 0.0244], ["O", 0.4974, 0.6045, 0.7708], ["O", 0.6834, 0.0355, 0.7761], ["Sr", 0.6652, 0.006, 0.333], ["Si", 0.2958, 0.38, 0.1956], ["O", 0.0314, 0.0078, 0.2057], ["O", 0.2066, 0.2781, 0.2112], ["Si", 0.8303, 0.4006, 0.082], ["O", 0.743, 0.938, 0.5922], ["O", 0.158, 0.8004, 0.4674]]}, "structure_after_r2scan": {"lattice_angstrom": [[12.725, -0.068, -0.196], [-0.068, 12.381, 0.56], [-0.196, 0.56, 12.287]], "sites_fractional": [["O", 0.2655, 0.3336, 0.7028], ["O", 0.472, 0.1327, 0.4012], ["O", 0.7117, 0.1056, 0.1809], ["Si", 0.041, 0.1795, 0.5145], ["O", 0.2394, 0.4379, 0.0794], ["Sr", 0.2124, 0.6137, 0.1712], ["Si", 0.223, 0.4393, 0.9464], ["O", 0.6188, 0.704, 0.6466], ["Sr", 0.467, 0.3203, 0.3764], ["O", 0.4262, 0.416, 0.8056], ["O", 0.4371, 0.6459, 0.9531], ["O", 0.8115, 0.4243, 0.1995], ["O", 0.7151, 0.4398, 0.0063], ["O", 0.3064, 0.7944, 0.8357], ["O", 0.0383, 0.1455, 0.3929], ["Si", 0.7184, 0.5048, 0.2324], ["Si", 0.2072, 0.073, 0.9822], ["Sr", 0.1152, 0.7861, 0.9084], ["O", 0.3945, 0.9876, 0.7697], ["Si", 0.292, 0.86, 0.5042], ["O", 0.6026, 0.2788, 0.0842], ["Si", 0.7777, 0.0558, 0.6757], ["Si", 0.3073, 0.1716, 0.1668], ["Si", 0.7421, 0.7041, 0.0677], ["O", 0.7502, 0.6228, 0.1759], ["O", 0.142, 0.2609, 0.5424], ["O", 0.9276, 0.4417, 0.0222], ["O", 0.4585, 0.8049, 0.697], ["Si", 0.0659, 0.9915, 0.0807], ["O", 0.8141, 0.2627, 0.0788], ["O", 0.7667, 0.3678, 0.5183], ["O", 0.2452, 0.5791, 0.5525], ["Si", 0.8789, 0.8776, 0.9782], ["O", 0.0579, 0.0696, 0.5959], ["O", 0.8969, 0.035, 0.7209], ["O", 0.2745, 0.4278, 0.2852], ["Sr", 0.169, 0.4473, 0.44], ["O", 0.6063, 0.4607, 0.18], ["Si", 0.8495, 0.6797, 0.857], ["O", 0.8865, 0.8047, 0.874], ["O", 0.8011, 0.6678, 0.7369], ["Si", 0.3594, 0.8686, 0.7356], ["O", 0.2905, 0.1381, 0.647], ["O", 0.3322, 0.3315, 0.5115], ["O", 0.7347, 0.5634, 0.5632], ["Si", 0.0111, 0.5318, 0.971], ["Si", 0.8334, 0.8933, 0.5242], ["Si", 0.6895, 0.4694, 0.4884], ["Si", 0.2364, 0.682, 0.4632], ["O", 0.449, 0.8451, 0.9775], ["O", 0.6223, 0.9474, 0.9549], ["O", 0.2333, 0.0735, 0.8552], ["Si", 0.363, 0.75, 0.9572], ["O", 0.3957, 0.1993, 0.8156], ["Si", 0.8104, 0.2467, 0.5099], ["Si", 0.5446, 0.719, 0.7472], ["O", 0.781, 0.1971, 0.398], ["O", 0.3001, 0.135, 0.0445], ["O", 0.497, 0.9419, 0.3321], ["O", 0.1018, 0.4634, 0.9156], ["O", 0.3351, 0.0731, 0.2516], ["O", 0.2676, 0.7367, 0.0348], ["O", 0.1871, 0.9526, 0.0501], ["O", 0.8467, 0.9446, 0.4017], ["Si", 0.4343, 0.5315, 0.8867], ["Si", 0.9999, 0.9752, 0.677], ["O", 0.0734, 0.9149, 0.7652], ["O", 0.6017, 0.7732, 0.8479], ["O", 0.3517, 0.7494, 0.475], ["O", 0.3177, 0.9717, 0.436], ["O", 0.9534, 0.6048, 0.8682], ["Sr", 0.8937, 0.1426, 0.2555], ["O", 0.9983, 0.902, 0.0161], ["Si", 0.7382, 0.6754, 0.6192], ["O", 0.0608, 0.6128, 0.0509], ["Sr", 0.0493, 0.9479, 0.3968], ["O", 0.8229, 0.9916, 0.9497], ["O", 0.6876, 0.1478, 0.9588], ["Sr", 0.421, 0.5011, 0.6093], ["O", 0.7603, 0.174, 0.6139], ["O", 0.381, 0.2848, 0.1766], ["O", 0.7112, 0.5106, 0.3601], ["O", 0.7724, 0.6475, 0.9578], ["Si", 0.3292, 0.0978, 0.7716], ["O", 0.8238, 0.8047, 0.0764], ["O", 0.2623, 0.3234, 0.9132], ["Si", 0.6002, 0.4099, 0.0592], ["O", 0.5052, 0.459, 0.9837], ["Si", 0.6991, 0.1921, 0.0792], ["O", 0.6246, 0.7505, 0.058], ["O", 0.9387, 0.2515, 0.536], ["O", 0.5664, 0.4436, 0.5001], ["O", 0.9494, 0.894, 0.5865], ["O", 0.2817, 0.8812, 0.6309], ["Si", 0.2616, 0.2605, 0.5975], ["Si", 0.5719, 0.8284, 0.9593], ["Si", 0.7069, 0.0349, 0.9086], ["Si", 0.3418, 0.318, 0.8129], ["O", 0.1886, 0.6379, 0.3544], ["Si", 0.4137, 0.0278, 0.3568], ["O", 0.3007, 0.5296, 0.8905], ["O", 0.7887, 0.769, 0.5367], ["O", 0.0859, 0.1093, 0.0061], ["O", 0.4915, 0.5985, 0.7757], ["O", 0.6996, 0.0447, 0.7771], ["Sr", 0.655, 0.0368, 0.3636], ["Si", 0.2704, 0.3553, 0.1861], ["O", 0.0265, 0.9998, 0.1996], ["O", 0.2002, 0.2425, 0.1898], ["Si", 0.8208, 0.3944, 0.0726], ["O", 0.7504, 0.9654, 0.5886], ["O", 0.1748, 0.8028, 0.476]]}, "run_times": ["r²SCAN and HSE06 on the channel's crystal in our DFT code (4 atoms): 11 s on 16 vCPUs (Intel Xeon).", "melt, quench and vibrations of the glass with PET-MAD, 6 runs (112 atoms): 2,653 to 2,902 s each on 4 vCPUs (AMD EPYC).", "r²SCAN relaxation of the glass in our DFT code, 6 runs (112 atoms): 242 to 534 s each on 16 vCPUs (AMD EPYC, Intel Xeon).", "levels of the glass in our DFT code, once with HSE06 and twice with dielectric-dependent PBE0, 6 runs (112 atoms): 227 to 497 s each on 16 vCPUs (AMD EPYC, Intel Xeon).", "melt and quench of the insulator on the channel with PET-MAD, 10 runs (289 atoms): 871 to 1,677 s each on 16 vCPUs (AMD EPYC, Intel Xeon).", "r²SCAN relaxation of the stack in our DFT code, 10 runs (379 atoms): 331 to 816 s each on 16 vCPUs (AMD EPYC, Intel Xeon)."]}